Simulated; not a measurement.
{"formula": "LaOF", "space_group": "R-3m", "property": "point defect", "of": {"defect": "interstitial La"}, "method": {"name": "DD-RSH-CAM supercell at one k-point, with the atoms held where r²SCAN left them after a search in PBEsol, and corrected for its size", "program": "VASP 6.6.1, with our DFT code for the band gap and the permittivities, and pydefect 0.10.1 for the correction"}, "notes": ["Charges from +3 to −1 were calculated, in a supercell of 66 atoms whose images lie 10.7 Å apart. There, at one mean-value k-point, away from Γ, VASP relaxed 13 defect structures with PBEsol, and then, with r²SCAN, the best at each charge that the defect held. A relaxation stops, often at its first step in the second functional, once it is predicted to gain under 4 meV more in the first or 8 meV in the second, and that gain is counted. One that runs out of steps may have up to 50 meV left. The size correction (after Kumagai and Oba) uses a static permittivity of 12.7 to 14.7 by axis.", "Where La has a partly filled d or f shell, its levels are less sure, since its structures and spins come from semilocal functionals, and a hybrid too can misplace such a shell. Much of the conduction-band bottom lies on La, whose 4f levels r²SCAN misplaces, so the defect's levels are less sure than usual.", "Each charge's spin was chosen at a k-point that splits degenerate levels, and in PBEsol unless another came close there, so a higher one may be the true one. Only its likeliest places were calculated, so a lower one may have been missed. Only the nearest neighbours are listed, so longer bonds may be left out.", "In our tests on nine oxides of Zn, Cd or main-group metals, DD-RSH-CAM's gap was always wider than the measured one, by 0.7 eV on average. So this gap may be too wide, and levels may lie nearer one edge or both than is given.", "The remaining notes are on the crystal's structure and ground state.", "The gap in r²SCAN is typically 20 to 30% too narrow, by our tests."], "caution": "Some of these results are doubtful; see the notes after them.", "structure": {"cell": {"a": 4.049, "c": 20.224}, "sites": [["La", "6c", 0, 0, 0.2419], ["O", "6c", 0, 0, 0.1228], ["F", "6c", 0, 0, 0.3706]], "relaxed_in": "r²SCAN", "starting_structure": "a calculated one from the Materials Project"}, "values": {"host_band_gap_eV": 7.54, "stable_charges": null, "transition_levels": [{"charges": "+3/+2", "above_valence_band_eV": null, "below_conduction_band_eV": null}, {"charges": "+2/+1", "above_valence_band_eV": null, "below_conduction_band_eV": null}, {"charges": "+1/0", "above_valence_band_eV": null, "below_conduction_band_eV": null}, {"charges": "0/-1", "above_valence_band_eV": null, "below_conduction_band_eV": null}]}, "ground_state": {"method": "r²SCAN", "program": "our DFT code", "energy_above_hull_meV_per_atom": 0, "magnetic_order": "none"}, "notes_on_the_results": {"notes": ["VASP then ran DD-RSH-CAM on five of the defect's structures and on the perfect cell, with the atoms held. Those are the states that were stable in r²SCAN or might become so, with any other spin that lay lowest in PBEsol but that neither of the two could hold, and the hybrid hasn't tested any other charge. The valence-band top is the perfect cell's highest level, moved by r²SCAN's step from its k-point to the true top, and the gap of 7.5 eV is DD-RSH-CAM's by our DFT code. DD-RSH-CAM's share of exact exchange falls from 100% at short range to 29% at long range, which is the inverse of the crystal's electronic permittivity, and is half way between at 0.3 Å.", "The study in r²SCAN has these doubts. At a charge of +2 the electron settles on La, whose empty 4f levels r²SCAN puts too low, so that charge's energy and levels aren't settled. At a charge of +1 the electron settles on La, whose empty 4f levels r²SCAN puts too low, so that charge's energy and levels aren't settled. At a charge of 0 the electron settles on La, whose empty 4f levels r²SCAN puts too low, so that charge's energy and levels aren't settled. Whether a charge more negative than +2 is stable isn't known, since that turns on an energy that this method can't give. The hybrid ran only on its structures, so a level beside a charge of +2, +1 and 0 isn't settled here either.", "As the Fermi level rises through the gap, the defect's charge seems to go from +3 to +2, then +1, then 0, then −1. (+3/+2) isn't settled, and came out 4.85 eV above the valence-band top and 2.69 eV below the conduction-band bottom. (+2/+1) isn't settled, and came out 5.18 eV above the valence-band top and 2.36 eV below the conduction-band bottom. (+1/0) isn't settled, and came out 6.31 eV above the valence-band top and 1.23 eV below the conduction-band bottom. (0/−1) isn't settled, and came out 6.66 eV above the valence-band top and 0.88 eV below the conduction-band bottom.", "Counting from the valence-band top, the study from r²SCAN's energies, in HSE06's gap of 5.9 eV, has (+3/+2) at 3.68 eV; (+2/+1) at 3.92 eV; (+1/0) at 4.86 eV; (0/−1) at 5.13 eV. That puts (+3/+2) 2.17 eV, (+2/+1) 1.93 eV, (+1/0) 1.00 eV and (0/−1) 0.72 eV below HSE06's conduction-band bottom. Not all of that study's levels are settled.", "At a charge of +3, it has 2 O at 2.36 Å and 6 F at 2.41 Å. At a charge of +2, with one unpaired electron and 57% of the atoms' spin on one La, it has 2 O at 2.43 Å and 6 F at 2.44 Å. At a charge of +1, with two unpaired electrons and 54% of the atoms' spin on one La, it has 6 F at 2.48 Å and 2 O at 2.49 Å. At a charge of 0, with one unpaired electron and 52% of the atoms' spin on one La, it has 2 O at 2.49 Å and 6 F at 2.49 Å. At a charge of −1, it has 2 O at 2.49 Å and 6 F at 2.50 Å."], "on_the_method": {"known_error": "This sort of defect wasn't checked systematically, but donors' levels deeper than 0.1 eV were 0.4 eV from measured ones on average, and anion vacancies' 0.2 eV."}}, "run_times": {"this_property": ["Our DFT code, r²SCAN DFPT permittivity and Born charges with their ground state (6 atoms, 108 k-points, further k-points of its own for the field's response): 14 s on 4 vCPUs (AMD EPYC).", "Our DFT code, RPA@r²SCAN dielectric matrix at one q-point with its ground state (6 atoms, 4 k-points, 859 empty bands, 150 eV screening cutoff): 8 s on 4 vCPUs (AMD EPYC).", "Our DFT code, DD-RSH-CAM single point (6 atoms, 64 k-points): 13 s on 16 vCPUs (AMD EPYC).", "Our DFT code, DD-RSH-CAM's screened stand-in single point with band energies (6 atoms, 64 k-points, bands at 1 k-point): 21 s on 16 vCPUs (AMD EPYC).", "Our DFT code, r²SCAN single point (6 atoms, 108 k-points): 5 s on 4 vCPUs (AMD EPYC).", "Our DFT code, HSE06 single point with band energies (6 atoms, 64 k-points, bands at 1 k-point): 16 s on 16 vCPUs (AMD EPYC).", "Our DFT code, r²SCAN single point with band energies (6 atoms, 196 k-points, bands at 4 k-points): 5 s on 4 vCPUs (AMD EPYC).", "Our DFT code, r²SCAN DFPT Γ-point phonons, permittivity and Born charges with their ground state (6 atoms, 108 k-points, further k-points of its own for the field's response): 23 s on 4 vCPUs (AMD EPYC).", "pydefect, finite-size charge corrections, 20 runs: 2 to 3 s each on 4 vCPUs, summing to 44 s.", "Its runs, timed or not, include those on the perfect crystal, and the semilocal search for the defect's structures."]}}